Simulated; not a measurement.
{"formula": "SiAs4Se8", "space_group": "F-43m", "property": "point defect", "of": {"defect": "As vacancy"}, "method": {"name": "HSE06 supercell at one k-point, with the atoms held where r²SCAN+rVV10 left them after a search in PBEsol, and corrected for its size", "program": "VASP 6.6.1, with our DFT code for the band gap and the permittivities, our DFT code for the step to the valence-band top, and pydefect 0.10.1 for the correction", "known_error": "This sort of defect wasn't checked systematically, but donors' levels deeper than 0.1 eV were 0.3 eV from measured ones on average, and anion vacancies' 0.5 eV; it binds localised holes less deeply than our study in r²SCAN, by up to 2 eV in the widest gaps. Any check of this hybrid's levels against measurement, here or in the notes, used r²SCAN's step from the supercell's highest filled level to the valence-band top. None was repeated with the hybrid's own step, which is used here. That step is calculated in our DFT code, and is taken to be the same in VASP."}, "notes": ["Charges from +1 to −3 were calculated, in a supercell of 52 atoms whose images lie 10.9 Å apart. There, at one mean-value k-point, away from Γ, VASP relaxed 33 defect structures with PBEsol, and then, with r²SCAN+rVV10, the best at each charge that the defect held. A relaxation stops, often at its first step in the second functional, once it is predicted to gain under 4 meV more in the first or 8 meV in the second, and that gain is counted. One that runs out of steps may have up to 50 meV left. The size correction (after Kumagai and Oba) uses a static permittivity of 28.", "At a charge of −1 or above, the vacancy's holes can bond the anions around it in many ways. So further starting structures brought those anions together, or moved one towards the empty site. The most promising new structures, if any, were also relaxed in r²SCAN+rVV10, and count where it finds them clearly lower. A still lower one isn't ruled out."], "caution": "Some of these results are doubtful; see the notes after them.", "structure": {"cell": {"a": 10.911}, "sites": [["Si", "4a", 0, 0, 0], ["As", "16e", 0.3853, 0.3853, 0.3853], ["Se", "16e", 0.1207, 0.1207, 0.1207], ["Se", "16e", 0.6193, 0.6193, 0.6193]], "relaxed_in": "r²SCAN+rVV10", "starting_structure": "a calculated one from the Open Quantum Materials Database"}, "values": {"host_band_gap_eV": 1.03, "stable_charges": null, "transition_levels": [{"charges": "+1/-1", "above_valence_band_eV": null, "below_conduction_band_eV": null}, {"charges": "-1/-3", "above_valence_band_eV": 0.63, "below_conduction_band_eV": 0.4}]}, "ground_state": {"method": "r²SCAN+rVV10", "program": "our DFT code", "energy_above_hull_meV_per_atom": 49, "magnetic_order": "none"}, "notes_on_the_results": {"notes": ["VASP then ran HSE06 on five of the defect's structures and on the perfect cell, with the atoms held. Those are the states that were stable in r²SCAN or might become so. The valence-band top is the perfect cell's highest level, moved by HSE06's own step from its k-point to the true top, and the gap of 1.0 eV is HSE06's by our DFT code. The step from the perfect cell's highest filled level to the valence-band top is 0.39 eV, by two HSE06 runs in our DFT code on r²SCAN+rVV10's structures: the perfect supercell at its one k-point, and the crystal's own cell on a k-mesh. Having only one k-point shifts that level, usually downwards through the exact exchange, and counting the step from it cancels that error.", "A hybrid can put a charge's structures and spins in another order than r²SCAN+rVV10 does, and tends to favour bonds between anions. So any other one that r²SCAN+rVV10 had relaxed was to be repeated too, if by r²SCAN+rVV10's differences of energy it would come within 0.2 eV of being stable in HSE06, within 0.5 eV at a charge that HSE06 hadn't yet run, or within 0.8 eV where it has more such bonds than r²SCAN+rVV10's choice. That added two runs, at a charge of 0 and −1, but none of them changes the stable states. One further state at a charge of 0 was left out, since r²SCAN+rVV10 holds its carriers only loosely. It may be stable all the same.", "As the Fermi level rises through the gap, the defect's charge seems to go from +1 to −1, then −3. (+1/−1) isn't settled: at a charge of 0, its hole might trap itself in so polar a crystal, and no distortion that would trap it was calculated. Whatever that state's energy, the charges +1 and −1 cross 0.33 eV above the valence-band top and 0.70 eV below the conduction-band bottom, so the acceptor level is at least that deep. The charge of +1 may not be stable at all, since the state at a charge of 0 may lie lower. (−1/−3) lies 0.63 eV above the valence-band top and 0.40 eV below the conduction-band bottom. It takes more than one electron at once (negative U), and there the charge −2 lies 0.20 eV higher.", "Counting from the valence-band top, the study from r²SCAN+rVV10's energies, in the same gap, has (+1/−1) unsettled at 0.26 eV; (−1/−2) at 0.45 eV; (−2/−3) at 0.52 eV. That study's energy at a charge of −2 isn't plain r²SCAN's, whose self-interaction tends to spread a carrier. The trapped hole's energy is taken from its orbital, as calculated in the same structure without that carrier.", "At a charge of −3, its 6 nearest Se (at first 2.56 to 2.89 Å away) move by up to 0.1 Å outwards and 0.2 Å inwards. At a charge of −1, its 6 nearest Se (at first 2.56 to 2.89 Å away) move by up to 0.5 Å outwards and 0.7 Å inwards, and two Se have formed a bond of 2.37 Å. At a charge of +1, one Se atom nearby moves 2.2 Å, into the empty site, and then has 4 Se at 2.49 to 2.99 Å.", "With self-interaction taken out, the study in r²SCAN traps a hole 0.52 eV from the valence-band top, at a charge of −2. Methods can differ by half an eV or more on such a carrier, even on one structure.", "At a charge of +1 it has in effect become Se on As's site beside a vacancy of Se. No barrier to that change was calculated, so a plain vacancy may persist, with other levels. Only the nearest neighbours are listed, so longer bonds may be left out.", "The remaining notes are on the crystal's structure and ground state.", "At its size, the gap in r²SCAN+rVV10 is typically 20 to 40% too narrow, by our tests, and can be under half the real one."]}, "run_times": {"this_property": ["Our DFT code, r²SCAN single point, 2 runs (13 atoms): 17 s (5×5×5 k-mesh) and 18 s (3×3×3 k-mesh) on 4 vCPUs (Intel Xeon Platinum 8259CL).", "Our DFT code, r²SCAN single point with band energies, 2 runs (13 atoms, 4×4×4 k-mesh): 17 s (bands at 21 k-points) and 30 s (bands at 34 k-points) on 4 vCPUs.", "Our DFT code, HSE06 single point (13 atoms, 4×4×4 k-mesh): 64 s on 16 vCPUs (AMD EPYC).", "Our DFT code, r²SCAN single point with band energies (13 atoms, 4×4×4 k-mesh, bands at 4 k-points): 14 s on 4 vCPUs (AMD EPYC).", "Our DFT code, r²SCAN DFPT Γ-point phonons, permittivity and Born charges with their ground state (13 atoms, 4×4×4 k-mesh, 6×6×6 k-mesh for the density and further k-points of its own for the field's response): 80 s on 16 vCPUs (AMD EPYC).", "pydefect, finite-size charge corrections, 52 runs: 2 to 4 s each on 4 vCPUs, summing to 2.0 min.", "Our DFT code, HSE06 single point of the perfect supercell for the step to the valence-band top (52 atoms, 1 k-point): 60 s on 16 vCPUs (Intel Xeon).", "Our DFT code, HSE06 single point with band edges for the step to the valence-band top (13 atoms, 80 k-points): 2.1 min on 16 vCPUs (Intel Xeon).", "Its runs, timed or not, include those on the perfect crystal, and the semilocal search for the defect's structures."]}}